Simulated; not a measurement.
{"formula": "ScMn6Ge6", "space_group": "P6/mmm", "property": "pair of antisites", "of": {"defect": "Ge and Mn on each other's sites", "charge": 0}, "method": {"name": "r²SCAN supercell, relaxed in a fixed cell", "program": "dft", "known_error": "It wasn't checked against measurement; in our tests larger cells changed it by up to 0.52 eV, and may change it by more where the two atoms aren't neighbours or leave their sites."}, "notes": ["Two nearby atoms of unlike elements, from among Ge, Mn and Sc, were exchanged in an antiferromagnetic supercell of 104 atoms that repeats every 10.2 Å, and all atoms were relaxed in the fixed cell.", "An element's sites are numbered in the order in which the structure lists them.", "The remaining notes are on the crystal's structure and ground state.", "r²SCAN can give a metal moments that are too large, or that the real one lacks, and can choose the wrong order."], "structure": {"cell": {"a": 5.125, "c": 8.086}, "sites": [["Sc", "1a", 0, 0, 0], ["Mn", "6i", 0.5, 0, 0.2502], ["Ge", "2c", "1/3", "2/3", 0], ["Ge", "2d", "1/3", "2/3", 0.5], ["Ge", "2e", 0, 0, 0.3388]], "relaxed_in": "r²SCAN", "starting_structure": "a measured one from the Crystallography Open Database"}, "values": {"energy_to_exchange_two_nearby_atoms_eV": 2.48}, "ground_state": {"method": "r²SCAN", "program": "dft", "energy_above_hull_meV_per_atom": 3, "magnetic_order": "antiferromagnetic"}, "notes_on_the_results": {"notes": ["The cheapest pair is Ge2–Mn (2.50 Å), whose exchange takes 2.48 eV.", "The mean distance to the atoms that were nearest to each site goes from 2.50 to 2.54 Å with Mn on Ge2's site (1 Ge and 5 Mn, which end at 2.46 to 2.65 Å) and from 2.56 to 2.63 Å with Ge on Mn's site (5 Mn and 5 Ge, which end at 2.50 to 2.80 Å).", "The exchanged atoms' moments: Mn +3.7 μB, against −2.4 on its own site. Each is counted in a sphere whose size follows the atom's shortest bond, so part of a change can come from that. It has a net moment of 5.54 μB.", "A learned potential (PET-OMat) gave DFT its first guesses, and found no other low minimum by pushing the atoms around this pair, leaving aside any in which it goes back. Also relaxed: Ge3–Mn (2.66 Å), 0.13 eV higher; Ge1–Mn (2.51 Å), 0.21 eV higher; Mn–Sc (3.26 Å), 0.43 eV higher; Ge3–Sc (2.74 Å) from a pushed guess, 0.45 eV higher; Ge3–Sc (2.74 Å) from its first guess, 0.48 eV higher. Part of that comparison is only on the relaxation's coarser k-points. Further pairs were relaxed only with that potential, which puts Ge2–Sc (5.01 Å) and Ge1–Sc (2.96 Å) higher, though it can misrank them."]}, "run_times": {"this_property": ["The learned potential PET-OMat, relaxations of a supercell with an antisite pair (104 atoms, 7 defect positions): 60 s on 16 vCPUs (AMD EPYC).", "r²SCAN relaxation in a fixed cell, 9 runs (104 atoms, 18 k-points, spin-polarised): from 3.7 min (5 steps) to 9.3 min (7 steps) on 16 vCPUs (AMD EPYC), summing to 52 min.", "r²SCAN single point, 11 runs (spin-polarised): from 57 s (26 atoms, 576 k-points) to 3.8 min (104 atoms, 18 k-points) on 16 vCPUs (AMD EPYC), summing to 31 min.", "r²SCAN single point (26 atoms, 72 k-points, spin-polarised): 38 s on 4 vCPUs (AMD EPYC).", "r²SCAN single point, 2 runs (104 atoms, 144 k-points, spin-polarised): 10 to 15 min each on 32 vCPUs (Intel Xeon).", "Together these used 36 vCPU-hours.", "Its runs, timed or not, include those on the perfect crystal."]}}